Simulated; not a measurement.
{"formula": "Sn2H3CPO3Cl2", "space_group": "P-1", "property": "relaxed structure and formation energy", "method": {"name": "r²SCAN+rVV10", "program": "dft", "known_error": "On molecular and organic crystals with hydrogen in our tests, none with a Hubbard U, it put 14 formation energies 0.1 eV per atom below their measured enthalpies, and made volumes 5% too small, on average. Its competing phases and elements may have used any of our builds. Put on one zero, their energies agreed within 0.13 meV per atom in nine of ten, but about one magnetic run in fifty ended in another state."}, "notes": ["The values with spin–orbit coupling rest on a further run, with no atom moved. All the others leave it out.", "The hull is built from a list of measured and predicted phases of these elements, in the same method. Most of those were relaxed by a learned potential and then loosely by DFT, which in a few left the potential's cell as it was.", "The formation energy leaves out zero-point energy, which matters with so much hydrogen.", "A label such as Sn1 counts that element's sites, in the structure's order.", "Our list of phases has no other structure of this formula, so none was compared.", "The gap in r²SCAN+rVV10 is typically 20 to 30% too narrow, by our tests."], "structure": {"cell": {"a": 4.698, "b": 6.06, "c": 13.56, "alpha": 80.92, "beta": 88.99, "gamma": 89.78}, "sites": [["Sn", "2i", 0.1853, 0.4382, 0.3664], ["Sn", "2i", 0.2114, 0.7573, 0.0688], ["H", "2i", 0.0296, 0.9669, 0.7137], ["H", "2i", 0.3541, -0.0123, 0.6431], ["H", "2i", 0.3454, 0.8453, 0.7696], ["C", "2i", 0.2602, 0.9843, 0.7174], ["P", "2i", 0.3293, 0.2406, 0.7602], ["O", "2i", 0.2052, 0.2334, 0.866], ["O", "2i", 0.2201, 0.436, 0.685], ["O", "2i", 0.3428, 0.7265, 0.2318], ["Cl", "2i", 0.2094, 0.333, 0.1029], ["Cl", "2i", 0.2203, 0.749, 0.4703]], "relaxed_in": "r²SCAN+rVV10", "before_relaxation": {"source": "a measured one from the Crystallography Open Database", "space_group": "P-1", "cell": {"a": 4.727, "b": 6.152, "c": 13.632, "alpha": 81.3, "beta": 89.05, "gamma": 89.78}, "sites": [["Sn", "2i", 0.1956, 0.446, 0.3656], ["Sn", "2i", 0.2203, 0.7526, 0.0703], ["H", "2i", 0.0635, 0.9534, 0.725], ["H", "2i", 0.3072, 0.0114, 0.6461], ["H", "2i", 0.375, 0.8807, 0.751], ["C", "2i", 0.259, 0.994, 0.7156], ["P", "2i", 0.3166, 0.2406, 0.7602], ["O", "2i", 0.194, 0.221, 0.8626], ["O", "2i", 0.212, 0.427, 0.6863], ["O", "2i", 0.356, 0.725, 0.2319], ["Cl", "2i", 0.2135, 0.3391, 0.1015], ["Cl", "2i", 0.2261, 0.7435, 0.4722]]}}, "values": {"formation_energy_eV_per_atom": -1.233, "energy_above_hull_meV_per_atom": 0, "cohesive_energy_eV_per_atom": 4.26, "band_gap_eV": 3.74, "gap_is_direct": false, "least_direct_gap_eV": 3.91, "density_g_per_cm3": 3.51, "volume_Å3_per_atom": 15.88, "magnetic_order": "none", "formation_energy_with_spin_orbit_eV_per_atom": -1.228, "band_gap_with_spin_orbit_eV": 3.7, "least_direct_gap_with_spin_orbit_eV": 3.83, "dimensions_of_bonding": 1, "is_polar": false, "nearest_neighbours_Å": {"H–C": 1.09, "P–O": 1.53, "Sn–O": 2.14, "Sn–Cl": 2.53}, "neighbours": {"Sn1": "3 O (1 at 2.14, 1 at 2.43 and 1 at 2.94 Å) and 2 Cl at 2.53 and 2.98 Å", "Sn2": "3 O (1 at 2.14, 1 at 2.28 and 1 at 2.90 Å) and 2 Cl at 2.54 and 3.19 Å [2 more Cl at 3.59 to 3.65 Å]", "H1, H2 and H3": "1 C at 1.09 Å", "C": "3 H at 1.09 Å and 1 P at 1.77 Å", "P": "3 O (2 at 1.53 and 1 at 1.56 Å) and 1 C at 1.77 Å", "O1 and O2": "1 P at 1.53 Å and 2 Sn (1 at 2.14 and 1 at 2.90 to 2.94 Å)", "O3": "1 P at 1.56 Å and 2 Sn at 2.28 and 2.43 Å", "Cl1 and Cl2": "2 Sn (1 at 2.53 to 2.54 and 1 at 2.98 to 3.19 Å) (98 to 99° apart)"}, "shortest_distances_of_other_pairs_Å": {"Sn–P": 3.2, "Sn–Sn": 3.8}, "lowest_mixture_of_other_formulas": [{"formula": "SnH3CPO3", "space_group": "P2_1/c", "share_of_atoms": 0.75, "formation_energy_eV_per_atom": -1.217}, {"formula": "SnCl2", "space_group": "Pnma", "share_of_atoms": 0.25, "formation_energy_eV_per_atom": -1.218, "structure_is_from": "the Materials Project"}], "energy_above_that_mixture_meV_per_atom": -16}, "measured": ["Measured at an unlisted temperature: a = 4.727 Å, b = 6.152 Å, c = 13.632 Å, α = 81.30°, β = 89.05° and γ = 89.78° (Chemistry of Materials, 2003; COD 4000251). The relaxed volume is 2.7% smaller. In the measured cell, the relaxed fractional coordinates put every atom but H within 0.11 Å of its measured place, and every H within 0.34 Å. A measured place of H is often rough, above all where it was found with X-rays, which hardly see H and put it too near the atom that it is bonded to.", "Measured: volume 16.33 Å³/atom (293 K, diffraction)."], "notes_on_the_results": {"notes": ["DFT reaches this structure both by itself and after a learned potential has taken the relaxation's first steps. No distortion of lower symmetry was looked for, except any that an order of spins or orbitals brings, so the crystal may be unstable against one.", "Through its 3 O and 2 Cl, each Sn shares edges with 1 Sn and 1 P, and corners with 3 Sn (Sn–O–Sn 126 to 137°) and 1 P. Through its 1 C and 3 O, P shares edges with 2 Sn, and corners with 2 Sn.", "The strongest bonds, judged by their lengths, form chains, and the shortest contact between those is H–Cl at 2.84 Å. Between atoms other than H it is Sn–Cl at 2.98 Å.", "The formation energy is relative to grey Sn, H₂ molecules, graphite, black P (measured enthalpies usually start from red P or else from white P, which lies higher), O₂ molecules and Cl₂ molecules.", "No moments survive from a start with parallel spins.", "The band gap is indirect, from the zone-boundary point k = (0, 0.5, 0) to the zone-boundary point k = (0.5, 0.5, 0). The least direct gap lies at a point near k = (0.34, −0.48, 0). Here k is in the reciprocal axes of the conventional cell."]}, "run_times": {"relaxation_and_ground_state": ["The learned potential PET-MAD, first guess at the structure, which DFT may not use (24 atoms): 22 s on 4 vCPUs (AMD EPYC).", "r²SCAN+rVV10 single point, 2 runs (24 atoms, spin-polarised): 10 s (24 k-points) and 11 s (32 k-points) on 16 vCPUs (AMD EPYC).", "r²SCAN+rVV10 single point (24 atoms, 18 k-points): 14 s on 4 vCPUs (AMD EPYC).", "r²SCAN+rVV10 relaxation, 4 runs (24 atoms): from 11 s (18 k-points, 5 steps) to 30 s (24 k-points, 12 steps) on 16 vCPUs (AMD EPYC), summing to 74 s.", "r²SCAN+rVV10 single point with band energies, 3 runs (24 atoms, 32 k-points): from 8 s (bands at 15 k-points) to 16 s (bands at 102 k-points) on 16 vCPUs (AMD EPYC), summing to 35 s.", "r²SCAN+rVV10+SOC single point with band energies (24 atoms, 18 k-points, bands at 12 k-points): 22 s on 16 vCPUs (AMD EPYC).", "Together these used 43 vCPU-minutes."]}}